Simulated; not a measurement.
{"formula": "NaCaBr2Cl", "space_group": "Cmcm", "property": "band gap", "method": {"name": "HSE06, without phonons or spin–orbit coupling, but for the values that name the coupling", "program": "dft"}, "structure": {"cell": {"a": 4.103, "b": 13.272, "c": 9.953}, "sites": [["Na", "4c", 0, 0.2688, 0.25], ["Ca", "4a", 0, 0, 0], ["Br", "8f", 0, 0.3574, 0.5662], ["Cl", "4c", 0, 0.9135, 0.25]], "relaxed_in": "r²SCAN+rVV10", "starting_structure": "a calculated one from the Alexandria database"}, "values": {"band_gap_eV": 5.55, "gap_type": "direct", "valence_top_at": "Γ", "conduction_bottom_at": "Γ", "least_direct_gap_eV": 5.55, "band_gap_with_spin_orbit_eV": 5.49}, "ground_state": {"method": "r²SCAN+rVV10", "program": "dft", "energy_above_hull_meV_per_atom": 20, "band_gap_eV": 4.97, "magnetic_order": "none"}, "notes_on_the_results": {"notes": ["The gap with spin–orbit coupling is HSE06's, less the 0.06 eV that the coupling takes from the gap in r²SCAN on this structure."], "on_the_method": {"known_error": "In our tests on ten ionic halides to which it gave 4 to 6 eV, HSE06 was 1.1 to 2.6 eV narrower than the measured band gap."}}, "run_times": {"this_property": ["HSE06 single point with band energies (10 atoms, 24 k-points, bands at 4 k-points): 15 s on 16 vCPUs (Intel Xeon).", "r²SCAN single point, 2 runs (10 atoms): 10 s (48 k-points) and 13 s (144 k-points) on 4 vCPUs (Intel Xeon).", "r²SCAN single point with band energies, 2 runs (10 atoms, 48 k-points): 15 s (bands at 8 k-points) and 33 s (bands at 62 k-points) on 4 vCPUs (Intel Xeon).", "r²SCAN+SOC single point with band energies (10 atoms, 48 k-points, with a search for the band edges over many further k-points): 16 s on 16 vCPUs (Intel Xeon).", "Together these used 13 vCPU-minutes.", "Of these, the runs added for a study of the band edges with spin–orbit coupling (methods run: r²SCAN, r²SCAN+SOC) used 9.0 vCPU-minutes.", "A calculation may also rest on runs that weren't added for it."]}}